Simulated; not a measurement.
{"formula": "Ca2RhO4", "space_group": "I4_1/acd", "property": "orbital make-up of the electronic states", "method": {"name": "r²SCAN, with Löwdin's projections of the states", "program": "our DFT code", "known_error": "In our tests on 61 crystals, our DFT code and VASP agreed within 0.05 eV on a centre and 1 point on a share nine times in ten, but another choice of orbitals often changes a share by 10 to 60% of itself, and typically moves a centre by 0.1 eV, or by 0.3 for an early metal's d and 0.7 for a metal's p."}, "notes": ["Our DFT code projects the states on free atoms' orbitals, made orthogonal by Löwdin's method, and our own script averages over energy, so counts and shares are approximate.", "A shell's centre is the mean energy of the middle 80% of its filled states, over all its element's atoms, and its marks are the means around their 10% and 90% points. Its count includes its share of the bonds, so a formally empty shell has one too.", "What a shell has below the lowest energy that is counted, as in the 2s bands of N, O and F, is left out, so its count can be short.", "Energies are from the Fermi level, and states are counted down to −12 eV. A shell may have gaps between its marks, so its centre is a mean and needn't be a level. Weight in a distant band can pull a mark far out, and the centre too.", "Densities of states are of both spins, and are converged to about 5%, except beside narrow peaks and in dips. Those at the Fermi level are averaged over about 0.1 eV, so beside a steep edge they take in its tail.", "The rest of the states lies in shells that aren't named, such as most elements' outer s, or in no orbital, as between the atoms. Most metals' empty p shells aren't projected on, so their neighbours' counts and shares take in part of that weight.", "The empty d shell of Ca is projected on for the shares, and not for the counts.", "The d shell of Ca is wide enough to take in part of the neighbours' states, so its weight at the Fermi level can be too high.", "The remaining notes are on the crystal's structure and ground state.", "Without a U, r²SCAN can turn an insulating oxide or halide with moments into a metal.", "r²SCAN can give a metal moments that are too large, or that the real one lacks, and can choose the wrong order."], "caution": "The crystal's structure or ground state is in some doubt; see the notes after the results.", "structure": {"origin_choice": 2, "cell": {"a": 5.282, "c": 24.823}, "sites": [["Ca", "16d", 0, 0.25, 0.049], ["Rh", "8a", 0, 0.25, 0.375], ["O", "16d", 0, 0.25, 0.2926], ["O", "16f", 0.1795, 0.4295, 0.125]], "relaxed_in": "r²SCAN", "starting_structure": "a guess, made by putting other elements into another crystal's structure, and relaxing or resizing it with learned potentials"}, "values": {"filled_shells": {"Rh 4d": {"electrons_per_atom": 6.9, "centre_eV": -3.59, "lower_mark_eV": -6.7, "upper_mark_eV": -0.4}, "O 2p": {"electrons_per_atom": 5.1, "centre_eV": -3.26, "lower_mark_eV": -6.0, "upper_mark_eV": -1.2}}, "states_at_the_fermi_level_per_eV_per_atom": 0.41, "mean_states_per_eV_per_atom_in_ranges_from_the_fermi_level": {"−1.5 to 0 eV": 0.47, "−0.3 to 0 eV": 0.43, "0 to 0.3 eV": 0.24, "0 to 1.5 eV": 0.1}, "shares_at_the_fermi_level_percent": {"Rh 4d": 55, "O 2p": 40, "Ca 3d": 2, "the rest": 3}, "states_at_the_fermi_level_per_eV_per_atom_of_its_element": {"Ca 3d": 0.031, "Rh 4d": 1.59, "O 2p": 0.29}}, "ground_state": {"method": "r²SCAN", "program": "our DFT code", "energy_above_hull_meV_per_atom": 48, "magnetic_order": "ferromagnetic", "kind_of_order_is_decided_in_this_method": false}, "notes_on_the_results": {"notes": ["Within 1.5 eV of the Fermi level the density of states, per eV and atom and averaged over about 0.1 eV, is highest (0.93) at −0.50 eV. It stays above half of that from −0.72 to −0.28 eV. Unaveraged, it is under 0.002, as in a gap or a very light band, from about +0.63 to +1.33 eV.", "The remaining notes are on the crystal's structure and ground state.", "Another structure of this formula, one from OQMD in space group Cmmm, lies 23 meV per atom below the crystal.", "The magnetic order is undecided, since the lowest states are too close to rank with confidence.", "The Rh ions lie on a symmetry axis and, by a rough count from the net moment, may have their d level partly filled. Uniform strains that split it led to no clearly lower state, but no run started from a Jahn–Teller distortion that alternates from ion to ion. So r²SCAN could have missed a gap that needs such a distortion, or an order of the orbitals or charges.", "The ground state's Fermi level lies about 0.6 eV below a gap of about 0.7 eV, with 4 holes between them for every 28 atoms.", "The ground state leaves out spin–orbit coupling, which is strong on Rh, and can change or remove the moments, and with them the order and any gap."]}, "run_times": {"this_property": ["Our DFT code, r²SCAN single point with density of states, 2 runs (28 atoms, 7×7×7 k-mesh, 13×13×13 k-mesh for the density of states, spin-polarised): 2.8 to 4.0 min each on 16 vCPUs (Intel Xeon).", "Of these, the runs added for the analysis of the shells (methods run: r²SCAN) used 45 vCPU-minutes.", "Of these, the runs added for the analysis of the Fermi level (methods run: r²SCAN) used 63 vCPU-minutes.", "A calculation may also rest on runs that weren't added for it."]}}